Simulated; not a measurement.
{"formula": "SrLaPt2Zn2", "space_group": "P-3m1", "property": "electric field gradients and quadrupole couplings", "method": {"name": "r²SCAN", "program": "dft", "known_error": "These runs use's own PAW data, which differ from the ground state's."}, "notes": ["The gradients are for atoms at rest. Vzz is the tensor's principal value of largest size. A coupling is the size of eQVzz/h, for the isotope's tabulated quadrupole moment Q (Stone, IAEA, INDC(NDS)-0833, 2021).", "Spin–orbit coupling is left out, which can move the gradients at and beside Pt. In our tests it moved some heavy elements' by next to nothing, and Bi's in Bi₂Se₃ by over half.", "We haven't compared a gradient at Pt with measurement, so the known error doesn't cover it."], "caution": "Some of these results are doubtful; see the notes after them.", "values": {"sites": {"Sr": {"Vzz_1e21_V_per_m2": -4.26, "asymmetry": 0.0, "isotope": "87Sr", "quadrupole_coupling_size_MHz": 31.4, "highest_NQR_line_MHz": 5.24}, "La": {"Vzz_1e21_V_per_m2": -4.42, "asymmetry": 0.0, "isotope": "139La", "quadrupole_coupling_size_MHz": 22.0, "highest_NQR_line_MHz": 4.71}, "Pt": {"Vzz_1e21_V_per_m2": 22.6, "asymmetry": 0.0, "Vzz_axis": "along c"}, "Zn": {"Vzz_1e21_V_per_m2": 9.96, "asymmetry": 0.0, "isotope": "67Zn", "quadrupole_coupling_size_MHz": 29.4, "highest_NQR_line_MHz": 8.82}}}, "structure": {"cell": {"a": 4.416, "c": 8.189}, "sites": [["Sr", "1a", 0, 0, 0], ["La", "1b", 0, 0, 0.5], ["Pt", "2d", "1/3", "2/3", 0.2736], ["Zn", "2d", "1/3", "2/3", 0.7441]], "relaxed_in": "r²SCAN", "starting_structure": "a calculated one from the Alexandria database"}, "ground_state": {"method": "r²SCAN", "program": "dft", "energy_above_hull_meV_per_atom": 7, "magnetic_order": "none"}, "notes_on_the_results": {"notes": ["By Löwdin's projections in the DFT code, Pt's d orbitals hold 9.23 electrons, and dxy + dx²−y² − (dxz + dyz)/2 − dz² is −0.03, with z along the axis of Vzz. These counts move charge from anions to cations, so they compare only between sites with like neighbours, and to about 0.03 electron. A positive imbalance makes Vzz more positive, but uneven p orbitals, which aren't counted, often outweigh it.", "The gradient at Pt is what is left of large parts that cancel.", "At Sr, La and Zn, a coarser mesh of k-points may change the gradient by up to a quarter, or by 0.04 × 10²¹ V/m² where it is small."]}, "run_times": {"this_property": ["r²SCAN single point with electric field gradients (6 atoms, 3,630 k-points): 1.9 min on 4 vCPUs (Intel Xeon).", "r²SCAN single point with electric field gradients on a coarser k-mesh as a check (6 atoms, 1,800 k-points): 76 s on 4 vCPUs (Intel Xeon).", "r²SCAN single point (6 atoms, 726 k-points): 17 s on 4 vCPUs (AMD EPYC).", "Together these used 14 vCPU-minutes."]}}